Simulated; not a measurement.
{"formula": "LiCrSi2O6", "space_group": "C2/c", "property": "magnetic ground state among collinear orders", "method": {"name": "r²SCAN+U (U = 1 eV on Cr)", "program": "dft", "known_error": "On oxides and halides with a U in our tests, it told rightly whether a magnet has a net moment or is an antiferromagnet in 158 of 184, missed measured ordered moments by 0.3 μB on average, and gave an order to 10 of 11 that really have none. Its competing phases and elements may have used one too. Put on one zero, their energies agreed within 0.13 meV per atom in nine of ten, but about one magnetic run in fifty ended in another state."}, "notes": ["The moments are spins alone, and a site's is that within a sphere whose radius is about 0.4 of its atom's shortest bond.", "In our tests on oxides, the gap in r²SCAN with a U missed measured ones by 0.5 eV on average, and was about as often too wide as too narrow."], "caution": "Some of these results are doubtful; see the notes after them.", "values": {"magnetic_order": "antiferromagnetic", "kind_of_order_is_decided_in_this_method": false, "net_moment_μB_per_formula_unit": 0.0, "site_moments_μB": {"Cr": [2.4, -2.4]}, "list_of_orders": [{"order": "parallel spins", "energy_meV_per_magnetic_atom": 0}, {"order": "spins opposed in half of the Cr–Cr pairs at 3.08 Å and half at 5.34 Å", "energy_meV_per_magnetic_atom": 0.1}, {"order": "spins opposed in none of the Cr–Cr pairs at 3.08 Å and half at 5.34 Å", "energy_meV_per_magnetic_atom": 0.2}, {"order": "spins opposed in half of the Cr–Cr pairs at 3.08 Å and all at 5.34 Å", "energy_meV_per_magnetic_atom": 0.2}, {"order": "the ground state's order (spins opposed in all of the Cr–Cr pairs at 3.08 Å and all at 5.34 Å)", "energy_meV_per_magnetic_atom": 0.3}]}, "structure": {"cell": {"a": 9.579, "b": 8.604, "c": 5.282, "beta": 110.29}, "sites": [["Li", "4e", 0, 0.242, 0.25], ["Cr", "4e", 0, 0.5914, 0.25], ["Si", "8f", 0.2008, 0.0916, 0.7365], ["O", "8f", 0.1161, 0.4143, 0.1477], ["O", "8f", 0.1305, 0.2614, 0.6694], ["O", "8f", 0.1425, -0.0022, 0.4515]], "relaxed_in": "r²SCAN+U (U = 1 eV on Cr)", "starting_structure": "a calculated one from the Materials Project"}, "ground_state": {"method": "r²SCAN+U", "program": "dft", "energy_above_hull_meV_per_atom": 0}, "notes_on_the_results": {"notes": ["By their coarse meshes of k-points, the list's energies can be several meV off.", "The lowest orders that were compared lie within 1 meV per magnetic atom of each other, so in this method the crystal would order only below about 10 K, if at all, unless other pairs of spins couple more strongly.", "The magnetic order is undecided, since the lowest states are too close to rank with confidence. One of them has a net moment of 3.0 μB per formula unit, and the values are for another. Spins are opposed in all of the Cr–Cr pairs at 3.07 Å. The spins form alternating (001) layers, 2.5 Å apart.", "This is the lowest state found from 11 collinear starts. The list's distances and energies, per Cr, are from rougher runs with fewer k-points, on the structure relaxed from parallel spins. With the two compared states relaxed and with the full k-points, this state lies 0.4 meV per Cr below parallel spins. The gap depends on the order: in r²SCAN+U and on the same k-points, another state, with a net moment of 3.0 μB per formula unit, has a gap that is 0.30 eV narrower. The list leaves out further states, from +0.4 up."]}}